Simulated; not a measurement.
{"formula": "Zr6SnTe", "space_group": "Pm-3", "property": "Bader charges", "method": {"name": "r²SCAN, with Bader's analysis of the density", "program": "our DFT code", "known_error": "In our tests on over 100 crystals, our DFT code's and VASP's mean charges of an element differed by 0.01 e in the median, and by about 0.3 e at most, in perchlorates, where our DFT code's match a calculation with all the electrons."}, "notes": ["A Bader charge is not an oxidation state: in a salt it's usually smaller, and in an alloy it also counts how the atoms share the space.", "Our own script averages the atoms' charges, and gives any maximum of the density on a bond between two like atoms of a non-metal or metalloid to those atoms.", "Electrons between the atoms, as in an electride, count as an atom's unless the density has a maximum there.", "The values leave out spin–orbit coupling."], "structure": {"cell": {"a": 5.616}, "sites": [["Zr", "6f", 0.2468, 0, 0.5], ["Sn", "1a", 0, 0, 0], ["Te", "1b", 0.5, 0.5, 0.5]], "relaxed_in": "r²SCAN", "starting_structure": "a calculated one from the Alexandria database"}, "values": {"mean_charges_e": {"Zr": 0.54, "Sn": -1.68, "Te": -1.54}, "mean_basin_volumes_Å3": {"Zr": 19.5, "Sn": 29.7, "Te": 30.3}}, "ground_state": {"method": "r²SCAN", "program": "our DFT code", "energy_above_hull_meV_per_atom": 92, "magnetic_order": "none"}, "run_times": {"this_property": ["Our DFT code, r²SCAN single point with Bader charges (8 atoms, 500 k-points): 13 s on 4 vCPUs (AMD EPYC)."]}}